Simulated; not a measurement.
{"material": "amorphous SiO₂/largely crystalline HfO₂ with an oxide layer of Ce, at 10.9×10¹⁴ cations/cm²", "family": "thinner and thicker dipole layers between amorphous silica and largely crystalline hafnia", "design": {"dopant": "Ce", "codopant": null, "share": 50, "cations": 12}, "added_cations_1e14_per_cm2": {"Ce": 10.88}, "method": "Learned potentials made this structure. NEP89 quenched the two films, and PET-MAD relaxed them, and then, with every mass set to 25 u, melted the middle of the stack at 5000 K, held it at 3200 K for 4.5 ps, cooled it to 1400 K in 9 ps and then to 100 K, and relaxed it. r²SCAN at 500 eV (PAW, Γ point, dipole correction) then relaxed it for up to 12 steps, towards 0.12 eV/Å. Atoms tagged 0 stayed where the potentials put them, and those tagged 2 moved as one body. The undoped stacks' and crystalline oxides' values were calculated beforehand in the DFT code, with the same PAW files. A threshold shift is the vacuum step of a blank, which is the same stack with a layer of HfO₂, less this stack's. The blank's layer has as many cations as this one. What HSE06 adds to the blank is taken from a blank with eight. No cell was tested for whether bonds still join the silica to the hafnia.", "check_against_measurements": "At this dose the method failed its check. With La, Al and Y, mean shifts from the blank were 0.37 V off, where predicting no shift gives 0.29, though the three came out in the measured order. From the stack with no layer, which wasn't the check's zero, they were 0.20 V off. The measured values were interpolated or scaled from other doses, and the other elements and quantities are unchecked at this one. No measured shift was compared for Ce.", "limits": "There is no silicon channel, gate metal or fixed charge, and the layer was put at the interface by hand. The potentials have no explicit long-range electrostatics. PET-MAD's energies favour large dipoles more than r²SCAN's do, so it probably exaggerates differences between layers. The slab's free faces can set its gap. The melt's height is fixed by an assumed volume for each oxide, which the added thickness mostly repeats.", "note": "This is one small glass. Its step scatters from glass to glass by 0.6 to 1.2 V, depending on the layer, so only the mean of many is a prediction. A state's shares are as the DFT code divides it among the atoms, and another division would give other shares.", "zero_of_the_shifts": "The blank only adds HfO₂ to HfO₂, which should shift nothing, yet its vacuum step lies 0.41 ± 0.05 V from that of the stack with no layer, for an unknown cause. So the zero of these shifts is unsure by about that much, and those from the blank were mostly more negative than the measured ones.", "threshold_shift_of_all_cells_V": {"mean": -0.742, "standard_error": 0.063, "cells": 125, "mean_from_the_stack_with_no_layer": -0.341}, "r2SCAN": {"vacuum_step_hafnia_less_silica_eV": -1.044, "slab_gap_eV": 1.591, "highest_filled_state_shares": {"Si": 0.0, "O": 0.94, "Hf": 0.05, "Ce": 0.01}, "lowest_empty_state_shares": {"Si": 0.0, "O": 0.03, "Hf": 0.0, "Ce": 0.96}, "threshold_shift_V": -0.643, "largest_force_left_eV_per_angstrom": 0.377, "dopants": {"Ce": {"effective_coordination_number": 5.53, "oxygen_bond_angstrom": 2.244, "share_of_its_oxygens_on_Si": 0.41, "share_of_its_oxygens_on_Hf": 0.48}}, "Si_O_Si_bridges": 38, "oxygens_on_one_Si": 20, "O_O_bonds": 0}, "structure_from_the_learned_potentials": {"cell_angstrom": [10.5, 10.5, 31.0], "elements": "Si O Si O O O O O O Si O O O O Si Si O Si O Si O O O O Si O Si Si O O Si O O Si Si Si O O O Si O Si O O O Si Si Si Si O O O O O O O O O O O Si Si O O Si O O Si O O O O Hf O O O O O O O O O O O Hf Hf Hf O Hf O O O O O Hf Hf O O Hf O Hf O O O Hf O O O O Hf Hf O O Hf O O O O Hf Hf O O Hf Hf O O Hf O O Hf O O O Hf Hf O O O Hf O Hf O Hf O O O O Ce O Ce O O O Ce O Ce O O Ce O O Ce Ce Ce O O O O O Ce Ce O O O O O O O Ce Ce", "tags": "111010101100101011100001100001100000100110101101111001101110001000011100111121222112111212221112212122221211222122212111211211122111122112212222111111111111111111111111111111111111", "positions_angstrom": [[5.255, 4.02, 17.276], [10.067, 1.295, 10.252], [0.605, 6.891, 10.647], [9.895, 1.526, 6.225], [5.06, 2.468, 17.794], [2.95, 8.216, 5.502], [2.627, 1.007, 16.069], [3.954, 6.67, 8.927], [9.813, 3.034, 12.197], [8.954, 2.179, 11.085], [7.539, 0.433, 5.456], [5.524, 9.154, 5.427], [7.847, 7.795, 11.385], [8.316, 4.594, 7.868], [6.8, 8.958, 10.942], [4.426, 3.384, 8.75], [4.5, 5.145, 18.209], [7.31, 4.344, 9.08], [1.91, 2.467, 10.418], [0.412, 2.685, 6.767], [1.203, 8.597, 7.414], [1.874, 0.763, 8.392], [1.94, 2.366, 6.351], [5.532, 1.841, 13.469], [8.189, 6.223, 11.278], [10.326, 4.081, 6.203], [7.068, 9.426, 5.898], [8.041, 10.284, 8.497], [0.317, 2.795, 8.396], [5.726, 8.31, 9.921], [9.547, 3.096, 13.822], [9.375, 7.399, 7.448], [2.1, 6.208, 6.997], [9.219, 7.242, 5.83], [4.06, 9.236, 6.157], [2.875, 1.327, 7.202], [6.138, 9.62, 12.255], [3.12, 4.274, 8.422], [8.546, 5.795, 5.505], [8.752, 8.195, 15.761], [3.294, 0.833, 11.942], [1.636, 7.568, 6.224], [7.218, 5.602, 10.089], [5.764, 4.244, 8.397], [7.948, 3.169, 10.105], [3.244, 2.304, 11.299], [8.265, 1.59, 6.333], [4.289, 8.233, 9.187], [0.61, 7.99, 17.44], [4.512, 2.868, 10.321], [7.624, 10.05, 10.018], [0.289, 7.352, 5.298], [3.415, 0.221, 6.158], [8.067, 7.397, 16.977], [3.217, 8.869, 10.202], [9.588, 9.929, 8.161], [7.99, 9.446, 15.095], [3.393, 3.269, 12.585], [7.81, 1.46, 11.967], [7.849, 1.303, 7.912], [10.303, 8.498, 8.211], [2.657, 5.803, 8.471], [1.532, 6.002, 9.631], [7.112, 9.356, 7.53], [8.732, 4.411, 6.324], [4.313, 8.902, 7.708], [8.168, 8.371, 5.296], [0.925, 1.711, 9.402], [1.265, 7.351, 12.058], [0.07, 8.153, 9.756], [4.19, 2.051, 7.848], [7.878, 3.098, 5.831], [4.365, 9.93, 20.187], [10.271, 8.647, 16.166], [0.714, 5.866, 22.121], [5.415, 0.211, 15.726], [0.718, 4.34, 25.703], [8.002, 3.176, 21.076], [4.22, 4.341, 25.703], [0.719, 9.59, 25.703], [9.471, 1.931, 23.694], [2.356, 5.997, 19.965], [4.181, 10.347, 18.099], [7.72, 9.588, 25.703], [7.549, 10.065, 20.396], [4.102, 4.802, 20.215], [6.151, 7.27, 21.39], [4.221, 9.589, 25.703], [2.229, 7.16, 21.583], [5.97, 9.906, 23.883], [5.968, 1.933, 23.694], [9.471, 9.906, 23.882], [5.88, 9.262, 21.401], [6.898, 9.56, 18.511], [7.752, 4.414, 19.449], [2.469, 8.439, 25.274], [4.216, 7.149, 25.641], [5.98, 0.985, 19.93], [9.471, 3.189, 25.276], [9.308, 3.538, 18.412], [4.22, 5.774, 24.173], [7.722, 4.34, 25.704], [7.722, 7.147, 25.644], [4.221, 1.899, 25.65], [9.458, 6.847, 21.539], [2.47, 4.658, 23.885], [2.777, 8.917, 20.829], [0.734, 6.396, 17.131], [9.471, 4.653, 23.881], [5.97, 3.189, 25.277], [9.471, 8.438, 25.274], [7.627, 0.836, 22.079], [0.72, 7.147, 25.647], [4.221, 0.527, 24.178], [2.464, 7.185, 23.69], [4.289, 6.219, 21.842], [0.721, 1.898, 25.649], [6.74, 6.197, 19.709], [6.1, 0.683, 17.547], [3.363, 9.432, 16.15], [2.472, 1.936, 23.695], [3.426, 10.079, 14.164], [9.542, 1.986, 21.579], [2.47, 3.191, 25.278], [0.798, 0.755, 22.046], [8.128, 8.271, 20.998], [2.428, 2.19, 21.528], [5.971, 4.656, 23.885], [5.971, 7.182, 23.691], [5.907, 2.26, 21.533], [7.669, 5.995, 22.128], [2.658, 0.838, 20.018], [9.32, 0.563, 20.132], [7.721, 0.524, 24.176], [0.72, 5.776, 24.174], [9.41, 5.608, 19.942], [5.862, 3.761, 20.097], [7.72, 1.897, 25.645], [0.722, 0.526, 24.177], [6.852, 4.44, 17.417], [7.722, 5.773, 24.174], [9.473, 7.182, 23.692], [5.97, 8.439, 25.273], [2.471, 9.91, 23.886], [7.845, 1.383, 16.875], [4.909, 7.901, 19.64], [4.098, 3.391, 21.803], [6.036, 7.313, 17.888], [4.503, 3.991, 15.847], [9.876, 1.93, 16.95], [9.008, 7.078, 14.58], [4.264, 0.828, 21.971], [1.235, 3.348, 17.375], [0.753, 6.508, 14.429], [0.597, 3.124, 21.055], [0.8, 9.874, 20.003], [10.223, 1.942, 14.719], [10.376, 8.316, 18.847], [4.134, 6.115, 14.769], [6.185, 6.42, 15.516], [0.712, 0.818, 18.161], [3.53, 1.777, 14.23], [6.983, 0.376, 13.956], [2.741, 1.86, 18.009], [9.763, 6.014, 10.957], [2.232, 5.17, 14.424], [1.976, 8.855, 17.502], [2.399, 7.84, 14.857], [5.645, 4.72, 13.649], [3.275, 8.855, 12.364], [7.684, 5.237, 14.964], [7.9, 3.056, 14.101], [4.502, 7.874, 16.506], [9.904, 4.564, 14.455], [2.725, 3.413, 19.677], [0.449, 8.274, 21.476], [4.356, 7.251, 12.928], [7.814, 5.333, 12.559], [6.311, 3.526, 12.279], [0.721, 4.742, 18.934]]}, "structure_after_r2SCAN": {"cell_angstrom": [10.5, 10.5, 31.0], "elements": "Si O Si O O O O O O Si O O O O Si Si O Si O Si O O O O Si O Si Si O O Si O O Si Si Si O O O Si O Si O O O Si Si Si Si O O O O O O O O O O O Si Si O O Si O O Si O O O O Hf O O O O O O O O O O O Hf Hf Hf O Hf O O O O O Hf Hf O O Hf O Hf O O O Hf O O O O Hf Hf O O Hf O O O O Hf Hf O O Hf Hf O O Hf O O Hf O O O Hf Hf O O O Hf O Hf O Hf O O O O Ce O Ce O O O Ce O Ce O O Ce O O Ce Ce Ce O O O O O Ce Ce O O O O O O O Ce Ce", "tags": "111010101100101011100001100001100000100110101101111001101110001000011100111121222112111212221112212122221211222122212111211211122111122112212222111111111111111111111111111111111111", "positions_angstrom": [[5.026, 3.946, 16.953], [10.097, 1.324, 10.274], [0.531, 6.835, 10.585], [9.895, 1.526, 6.225], [4.749, 2.422, 17.522], [2.95, 8.216, 5.502], [2.378, 0.963, 15.831], [3.954, 6.67, 8.927], [9.733, 3.168, 12.174], [8.968, 2.242, 11.039], [7.539, 0.433, 5.456], [5.524, 9.154, 5.427], [7.82, 7.778, 11.286], [8.316, 4.594, 7.868], [6.794, 9.002, 10.972], [4.426, 3.384, 8.75], [4.203, 5.079, 17.805], [7.295, 4.346, 9.05], [1.911, 2.52, 10.395], [0.412, 2.685, 6.767], [1.203, 8.597, 7.414], [1.874, 0.763, 8.392], [1.94, 2.366, 6.351], [5.542, 1.838, 13.099], [8.141, 6.21, 11.209], [10.326, 4.081, 6.203], [7.068, 9.426, 5.898], [8.041, 10.284, 8.497], [0.317, 2.795, 8.396], [5.566, 8.451, 10.064], [9.264, 3.079, 13.75], [9.375, 7.399, 7.448], [2.1, 6.208, 6.997], [9.219, 7.242, 5.83], [4.06, 9.236, 6.157], [2.875, 1.327, 7.202], [6.372, 9.67, 12.366], [3.12, 4.274, 8.422], [8.546, 5.795, 5.505], [8.54, 8.101, 15.59], [3.28, 0.804, 11.816], [1.636, 7.568, 6.224], [7.132, 5.593, 10.058], [5.764, 4.244, 8.397], [7.935, 3.186, 10.064], [3.233, 2.307, 11.274], [8.265, 1.59, 6.333], [4.218, 8.252, 9.188], [0.314, 7.816, 17.363], [4.516, 2.865, 10.305], [7.606, 10.057, 10.008], [0.289, 7.352, 5.298], [3.415, 0.221, 6.158], [7.84, 7.142, 16.685], [3.015, 8.845, 10.072], [9.588, 9.929, 8.161], [7.765, 9.416, 15.15], [3.39, 3.273, 12.548], [7.877, 1.474, 11.912], [7.849, 1.303, 7.912], [10.303, 8.498, 8.211], [2.657, 5.803, 8.471], [1.517, 5.977, 9.617], [7.112, 9.356, 7.53], [8.732, 4.411, 6.324], [4.313, 8.902, 7.708], [8.168, 8.371, 5.296], [0.941, 1.725, 9.395], [1.105, 7.283, 12.031], [0.042, 8.146, 9.754], [4.19, 2.051, 7.848], [7.878, 3.098, 5.831], [4.059, 9.952, 19.902], [10.078, 8.448, 16.014], [0.422, 5.887, 21.743], [5.306, 0.542, 15.363], [0.433, 4.392, 25.375], [7.663, 3.217, 20.899], [3.935, 4.392, 25.375], [0.434, 9.641, 25.376], [9.186, 1.983, 23.366], [2.148, 6.026, 19.651], [3.899, 10.332, 17.798], [7.434, 9.64, 25.375], [7.267, 10.07, 20.068], [3.933, 4.864, 19.885], [5.85, 7.311, 21.142], [3.936, 9.641, 25.376], [1.964, 7.181, 21.274], [5.685, 9.958, 23.556], [5.683, 1.985, 23.366], [9.186, 9.958, 23.555], [5.594, 9.306, 21.103], [6.664, 9.521, 18.169], [7.423, 4.386, 19.234], [2.184, 8.49, 24.946], [3.931, 7.2, 25.313], [5.72, 0.952, 19.585], [9.186, 3.241, 24.948], [9.01, 3.404, 18.37], [3.935, 5.826, 23.845], [7.437, 4.391, 25.376], [7.437, 7.199, 25.316], [3.936, 1.951, 25.323], [9.176, 6.922, 21.195], [2.184, 4.71, 23.557], [2.49, 8.951, 20.565], [0.45, 6.228, 17.078], [9.186, 4.705, 23.553], [5.685, 3.24, 24.949], [9.186, 8.49, 24.947], [7.366, 0.83, 21.747], [0.435, 7.199, 25.32], [3.936, 0.579, 23.85], [2.179, 7.236, 23.362], [3.999, 6.26, 21.555], [0.436, 1.95, 25.322], [6.144, 6.047, 19.51], [5.818, 0.675, 17.295], [2.902, 9.341, 15.998], [2.187, 1.988, 23.368], [3.201, 9.989, 14.043], [9.242, 2.002, 21.252], [2.185, 3.242, 24.95], [0.493, 0.811, 21.713], [7.777, 8.24, 20.579], [2.185, 2.249, 21.22], [5.686, 4.708, 23.558], [5.686, 7.234, 23.364], [5.625, 2.253, 21.224], [7.396, 6.055, 21.808], [2.387, 0.877, 19.727], [9.024, 0.594, 19.78], [7.436, 0.576, 23.848], [0.434, 5.828, 23.846], [9.032, 5.631, 19.644], [5.554, 3.615, 19.717], [7.435, 1.949, 25.318], [0.436, 0.578, 23.849], [6.636, 4.272, 17.181], [7.437, 5.825, 23.846], [9.188, 7.233, 23.364], [5.685, 8.491, 24.946], [2.186, 9.962, 23.559], [7.557, 1.402, 16.644], [4.597, 7.964, 19.347], [3.858, 3.454, 21.508], [5.74, 7.362, 17.639], [4.347, 3.779, 15.48], [9.575, 1.944, 16.836], [8.759, 7.077, 14.32], [3.983, 0.873, 21.652], [0.874, 3.295, 17.197], [0.487, 6.398, 14.296], [0.312, 3.16, 20.742], [0.518, 9.885, 19.718], [9.575, 1.666, 14.491], [10.001, 8.196, 18.702], [3.89, 6.108, 14.493], [5.73, 6.13, 15.66], [0.483, 0.724, 17.87], [3.673, 1.722, 14.191], [7.144, 0.564, 13.92], [2.467, 1.896, 17.748], [9.687, 5.948, 10.814], [1.987, 5.113, 14.234], [1.686, 8.674, 17.481], [2.086, 7.735, 14.832], [5.551, 4.952, 13.425], [2.943, 8.936, 12.215], [7.428, 5.292, 14.887], [7.605, 3.161, 13.956], [4.424, 8.143, 16.125], [9.682, 4.393, 14.628], [2.484, 3.462, 19.413], [0.184, 8.335, 21.243], [4.1, 7.347, 12.786], [7.822, 5.32, 12.498], [6.2, 3.593, 12.126], [0.446, 4.697, 18.861]]}, "run_times": ["melt and quench of 2 cells with the learned potential PET-MAD, 64 runs (180 atoms): 2,544 to 5,465 s each on 4 vCPUs (AMD EPYC, Intel Xeon).", "r²SCAN relaxation, 127 runs (180 atoms): 558 to 12,392 s each on 16 vCPUs (AMD EPYC, Intel Xeon).", "HSE06 single point, 4 runs (180 atoms): 775 to 987 s each on 16 vCPUs (AMD EPYC, Intel Xeon)."]}